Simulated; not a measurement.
{"formula": "TiIr", "space_group": "P4/mmm", "property": "core-level shift in X-ray photoemission", "of": {"line": "Ir 4f", "reference": "iridium, in space group 225"}, "method": {"name": "r²SCAN without spin–orbit coupling, with a core electron lifted to the Fermi level on one atom in a supercell of 32 atoms, and the valence electrons relaxed (ΔSCF). Our own script subtracts the reference crystal's result", "program": "VASP 6.6.1", "known_error": "In our tests on 43 lines of metals it missed the measured shifts by 0.3 eV on average, and Pd's and Pt's in intermetallics were about 0.6 too high."}, "notes": ["A positive shift is a higher binding energy than the reference's. The initial-state part is from the level's depth in the ground state, and the screening part is positive where the hole is screened less well than in the reference. Satellites, vibrations and surfaces are left out.", "The level's depth is from the crystal's own cell, and the screening part from two runs of the supercell with the same settings, with the hole and without. There the hole's atom is a species of its own, and the others may have softer PAW files.", "The reference was calculated at its measured structure.", "The remaining notes are on the crystal's structure and ground state.", "A real form can lie above another if it is made at high pressure or temperature. DFT can also misrank two forms, as r²SCAN puts rutile above anatase, and hcp Co above bcc."], "structure": {"cell": {"a": 2.925, "c": 3.475}, "sites": [["Ti", "1a", 0, 0, 0], ["Ir", "1d", 0.5, 0.5, 0.5]], "relaxed_in": "r²SCAN", "starting_structure": "a measured one from the Crystallography Open Database"}, "values": {"binding_energy_from_the_fermi_level_eV": 60.51, "binding_energy_shift_eV": -0.29, "initial_state_part_eV": -0.43, "screening_part_eV": 0.15, "counted_from": "the Fermi level", "reference_counted_from": "the Fermi level"}, "ground_state": {"method": "r²SCAN", "program": "our DFT code", "energy_above_hull_meV_per_atom": 24, "magnetic_order": "none"}, "notes_on_the_results": {"notes": ["The remaining notes are on the crystal's structure and ground state.", "The crystal lies 24 meV per atom above another structure of this formula, one from OQMD in space group Cmmm."]}, "run_times": {"this_property": ["VASP, r²SCAN ground state with its core levels, 2 runs: 13 s (1 atom, 24×24×24 k-mesh) and 47 s (2 atoms, 6,656 k-points) on 16 vCPUs.", "VASP, r²SCAN ΔSCF core-level binding energy from a ground state and a core-hole run, 2 runs: 4.0 min (27 atoms, 4×4×4 k-mesh) and 6.4 min (32 atoms, 75 k-points) on 16 vCPUs (Intel Xeon).", "Together these used 3.0 vCPU-hours.", "Its runs, timed or not, include those on its reference."]}}